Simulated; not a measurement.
{"formula": "W2MoTe6", "space_group": "P-6m2", "property": "infrared spectrum", "method": {"name": "r²SCAN+rVV10, from the harmonic vibrations at Γ and the Born charges, with the response to a field in r²SCAN", "program": "dft", "known_error": "In our tests of r²SCAN on 200 measured infrared and Raman lines of 41 crystals, half of the frequencies were within 1.6% and nine in ten within 7%, soft ones worst, but no intensity was compared with a measurement."}, "notes": ["By symmetry, the optical modes are 4A1′ + 4E″, seen in Raman spectra alone; 4A2″, seen in infrared spectra alone; and 4E′, seen in both Raman and infrared spectra.", "Only a few kinds of bond are examined in naming a mode's motion, so it may also stretch others.", "The lines are at their harmonic, transverse frequencies. Stability away from Γ wasn't calculated. Intensities are areas, averaged over directions and for a mole of the formula as it's written. A relative one has the largest as 100, and is null where symmetry forbids the line. Brackets give the direction of the field that is absorbed. Only the main shares of the kinetic energy are given.", "The values leave out spin–orbit coupling.", "The remaining notes are on the crystal's structure and ground state.", "Without spin–orbit coupling, a narrow gap in r²SCAN+rVV10 of a compound of Sb, Te, Hg or Tl can be too wide as well as too narrow.", "With spin–orbit coupling a gap in r²SCAN+rVV10 is usually too narrow, so it needn't be nearer the real one than the gap without."], "caution": "Some of these results are doubtful; see the notes after them.", "structure": {"cell": {"a": 3.539, "c": 22.045}, "sites": [["W", "2g", 0, 0, 0.3221], ["Mo", "1c", "1/3", "2/3", 0], ["Te", "2g", 0, 0, 0.0815], ["Te", "2h", "1/3", "2/3", 0.2404], ["Te", "2h", "1/3", "2/3", 0.4037]], "relaxed_in": "r²SCAN+rVV10", "starting_structure": "a calculated one from the Alexandria database"}, "values": {"infrared_active_lines": 8, "strongest_line_cm-1": 238, "its_intensity_km_per_mol": 273, "total_intensity_km_per_mol": 535, "highest_polar_longitudinal_frequency_cm-1": 293, "lines": [{"frequency_cm-1": 6, "symmetry": "E″", "relative_intensity": null, "raman_active": true, "kinetic_energy": "Te 58%, W 42%"}, {"frequency_cm-1": 20, "symmetry": "E′ (⊥ c)", "relative_intensity": 0, "raman_active": true, "kinetic_energy": "Te 69%, Mo 19%"}, {"frequency_cm-1": 24, "symmetry": "A1′", "relative_intensity": null, "raman_active": true, "kinetic_energy": "Te 58%, W 42%"}, {"frequency_cm-1": 30, "symmetry": "A2″ (∥ c)", "relative_intensity": 0, "raman_active": false, "kinetic_energy": "Te 68%, Mo 20%"}, {"frequency_cm-1": 119, "symmetry": "E″", "relative_intensity": null, "raman_active": true, "kinetic_energy": "Te 100%"}, {"frequency_cm-1": 123, "symmetry": "E″", "relative_intensity": null, "raman_active": true, "kinetic_energy": "Te 100%"}, {"frequency_cm-1": 123, "symmetry": "E′ (⊥ c)", "relative_intensity": 0, "raman_active": true, "kinetic_energy": "Te 100%"}, {"frequency_cm-1": 176, "symmetry": "A1′", "relative_intensity": null, "raman_active": true, "kinetic_energy": "Te 100%", "motion": "stretches Mo–Te"}, {"frequency_cm-1": 181, "symmetry": "A2″ (∥ c)", "relative_intensity": 0, "raman_active": false, "kinetic_energy": "Te 100%", "motion": "stretches W–Te"}, {"frequency_cm-1": 182, "symmetry": "A1′", "relative_intensity": null, "raman_active": true, "kinetic_energy": "Te 100%", "motion": "stretches W–Te"}, {"frequency_cm-1": 200, "symmetry": "E″", "relative_intensity": null, "raman_active": true, "kinetic_energy": "W 58%, Te 42%", "motion": "stretches W–Te"}, {"frequency_cm-1": 200, "symmetry": "E′ (⊥ c)", "relative_intensity": 84, "raman_active": true, "kinetic_energy": "W 58%, Te 42%", "motion": "stretches W–Te"}, {"frequency_cm-1": 238, "symmetry": "E′ (⊥ c)", "relative_intensity": 100, "raman_active": true, "kinetic_energy": "Mo 73%, Te 27%", "motion": "stretches Mo–Te"}, {"frequency_cm-1": 245, "symmetry": "A2″ (∥ c)", "relative_intensity": 6, "raman_active": false, "kinetic_energy": "W 58%, Te 42%", "motion": "stretches W–Te"}, {"frequency_cm-1": 247, "symmetry": "A1′", "relative_intensity": null, "raman_active": true, "kinetic_energy": "W 58%, Te 42%", "motion": "stretches W–Te"}, {"frequency_cm-1": 292, "symmetry": "A2″ (∥ c)", "relative_intensity": 6, "raman_active": false, "kinetic_energy": "Mo 72%, Te 27%", "motion": "stretches Mo–Te"}]}, "ground_state": {"method": "r²SCAN+rVV10", "program": "dft", "energy_above_hull_meV_per_atom": 32, "magnetic_order": "none"}, "notes_on_the_results": {"notes": ["The second strongest line, at 200 cm⁻¹, is 84% as strong as the strongest, so a small error could make them change places.", "The Born charges, as means over directions and each element's atoms, are −1.99 for W, −2.44 for Mo and 1.07 for Te. A line's dipole needn't follow from the mean Born charges, since their principal values run from −2.51 to −0.96 for W, from −3.12 to −1.07 for Mo and from 0.46 to 1.56 for Te.", "The lowest vibration at Γ, at 6 cm⁻¹, is too near zero to tell whether the crystal would distort.", "In this method a strain lowers the structure's energy, so it is mechanically unstable, and these values are for it undistorted."]}, "run_times": {"this_property": ["r²SCAN+rVV10 finite-difference Γ-point phonons with their ground state (9 atoms, 162 k-points): 3.5 min on 16 vCPUs (AMD EPYC).", "r²SCAN DFPT permittivity and Born charges with their ground state (9 atoms, 162 k-points, 1,600-point k-mesh for the field's response in a reduced basis): 5.9 min on 16 vCPUs (AMD EPYC).", "Together these used 2.5 vCPU-hours."]}}